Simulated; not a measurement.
{"formula": "Pb4ZrTi3O12", "space_group": "I4mm", "property": "point defect", "of": {"defect": "Tl on Pb's site"}, "method": {"name": "r²SCAN supercell at one k-point, searched from several starting structures in PBEsol, corrected for its size, and set against HSE06's band edges", "program": "VASP 6.6.1, with our DFT code for the band edges and the permittivity, and pydefect 0.10.1 for the correction", "known_error": "Twenty-four acceptors' levels were 0.26 eV from measured ones on average, and mostly too deep; formation energies were 0.5 eV off for Schottky and Frenkel pairs, nearly all in halides, and a like calculation of neutral oxygen vacancies was 0.8 eV off."}, "notes": ["Charges from +1 to −1 were calculated, in a supercell of 80 atoms whose images lie 11.1 Å apart. There, at one mean-value k-point, away from Γ, VASP relaxed seven defect structures with PBEsol, and then, with r²SCAN, the best at each charge that the defect held. A relaxation stops, often at its first step in the second functional, once it is predicted to gain under 4 meV more in the first or 8 meV in the second, and that gain is counted. One that runs out of steps may have up to 50 meV left. The size correction (after Kumagai and Oba) uses a static permittivity of 20 to 99 by axis.", "Spin–orbit coupling is left out, and could move a level in the 6p shell of Tl by half an eV or more, though hardly one in its 6s shell.", "Only the nearest neighbours are listed, so longer bonds may be left out. In such a compound of Pb and Ti, HSE06's gap may be too wide as well as too narrow, and the levels' depths err with it. The edges' error also passes into the formation energies of charged states, and of those with a shallow or localised carrier.", "The remaining notes are on the crystal's structure and ground state.", "The gap in r²SCAN is typically 20 to 30% too narrow, by our tests."], "caution": "Some of these results are doubtful; see the notes after them.", "structure": {"cell": {"a": 7.869, "c": 8.669}, "sites": [["Pb", "8c", 0.241, 0.241, 0], ["Zr", "2a", 0, 0, 0.2853], ["Ti", "2a", 0, 0, 0.7703], ["Ti", "4b", 0, 0.5, 0.2744], ["O", "2a", 0, 0, 0.0594], ["O", "2a", 0, 0, 0.5675], ["O", "4b", 0, 0.5, 0.0734], ["O", "8d", 0.2482, 0, 0.8185], ["O", "8d", 0.2601, 0, 0.3261]], "relaxed_in": "r²SCAN", "starting_structure": "an ordered model of a disordered alloy, made by putting other elements into a structure from the Materials Project or the Crystallography Open Database and relaxing it with the learned potential PET-OMat"}, "values": {"host_band_gap_eV": 3.33, "stable_charges": [1, -1], "further_charges_may_be_stable": true, "transition_levels": [{"charges": "+1/-1", "above_valence_band_eV": 0.74, "below_conduction_band_eV": 2.59}], "formation_energy_with_fermi_level_at_valence_band_top_eV": {"+1": 0.29, "-1": 1.77}, "formation_energy_with_fermi_level_in_mid_gap_eV": 0.1, "growth_for_these_energies": {"favours_the_defect": "most", "chemical_potentials_from_elements_at_0_K_eV": {"Tl": -0.57, "Pb": -1.4}, "in_equilibrium_with": ["the phases into which the crystal would decompose, in its place", "O₂ gas at 1000 K and 1 bar", "solid ZrO₂ from the Materials Project", "solid PbTiO₃ from the Materials Project", "solid Tl₂TiO₃ from the Materials Project"]}}, "ground_state": {"method": "r²SCAN", "program": "our DFT code", "energy_above_hull_meV_per_atom": 17, "magnetic_order": "none"}, "notes_on_the_results": {"notes": ["Aligned by the mean electrostatic potential, HSE06's valence-band top lies 0.39 eV below r²SCAN's, and its conduction-band bottom 0.53 eV above r²SCAN's, whose gap is 2.41 eV with the supercell's settings. These values leave out spin–orbit coupling, which narrows the ground state's gap by 0.02 eV. Unless it is said below, a deep level stays put while those edges move, so its depth changes by that edge's shift.", "The level (+1/−1) takes more than one electron at once, but there the charge 0 lies 0.05 eV higher with its hole self-trapped (and its self-interaction taken out), so near that a negative U isn't shown.", "At a charge of −1, it has 12 O at 2.78 to 3.21 Å, where Pb had 9 O at 2.46 to 3.41 Å, and lies 0.3 Å off the site. At a charge of +1, it has 8 O at 2.34 to 2.57 Å, where Pb had 8 O at 2.46 to 2.94 Å.", "These energies put the crystal 17 meV per atom above its competing phases of other formulas, which is within the functional's error, so it is taken as level with them, which narrows the chemical potentials' range or fixes them.", "The following capture's numbers are only for information, and aren't settled, since one of its two states is never stable. At a charge of 0 the defect can capture an electron from the conduction-band bottom, which frees 2.64 eV. The atoms then move, by 4.8 amu^½ Å in mass-weighted distance, and give 0.88 eV to phonons, so the emission peaks at 1.76 eV. Of that relaxation, 0.29 eV is the correction for the cell's size, mostly for the ions' polarisation beyond it. The motion and its forces are only those within the cell. By the forces that set off that motion, the phonons' mean energy is 45 meV, and so the Huang–Rhys factor is 19. That makes the band 0.47 eV wide at half its height in the cold, and 0.56 eV at 300 K. The two states' parabolas cross 0.89 eV up, which is the classical barrier to capture without light. Any error in HSE06's gap passes into these energies. This capture is at the level (0/−1), 0.69 eV above the valence-band top and 2.64 eV below the conduction-band bottom. That isn't among the levels above, since the state at a charge of 0 misses being stable by 0.05 eV where it comes nearest. In that state the hole traps itself. 46% of its orbital is on one Tl, with 8% on one O nearby. The Tl's 8 bonds to O, of 2.78 to 2.89 Å, change by between −0.29 and +0.09 Å. The Tl moves 0.31 Å relative to those neighbours.", "With the Fermi level at the valence-band top, the formation energy is 1.08 eV at a charge of 0. By these runs that charge is never stable.", "O₂ is taken as no richer than at 1000 K and 1 bar, and all else is at 0 K. With the Fermi level less than 1.56 eV below the conduction-band bottom its energy is below zero, so it would form until it had pushed the Fermi level back."]}, "run_times": {"this_property": ["Our DFT code, r²SCAN single point (20 atoms, 32 k-points): 10 s on 4 vCPUs (AMD EPYC).", "Our DFT code, HSE06 single point (20 atoms, 32 k-points): 41 s on 16 vCPUs (AMD EPYC).", "Our DFT code, r²SCAN single point with band energies (20 atoms, 4×4×4 k-mesh, bands at 4 k-points): 15 s on 4 vCPUs (AMD EPYC).", "Our DFT code, r²SCAN DFPT Γ-point phonons, permittivity and Born charges with their ground state (20 atoms, 75 k-points, 75-point k-mesh for the density and further k-points of its own for the field's response): 69 s on 16 vCPUs (AMD EPYC).", "Our DFT code, r²SCAN DFPT Γ-point phonons with their ground state (20 atoms, 6×6×6 k-mesh): 2.3 min on 16 vCPUs (AMD EPYC).", "pydefect, finite-size charge corrections, 13 runs: 2 to 4 s each on 4 vCPUs, summing to 37 s.", "Its runs, timed or not, include those on the perfect crystal, and any on an element, but not those behind its hull of competing phases."]}}